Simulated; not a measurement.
{"formula": "BaIn3Sn", "space_group": "Imm2", "property": "optical response and colour of a metal", "method": {"name": "r²SCAN", "program": "dft", "known_error": "In our tests on 21 metals, its reflectance near 633 nm missed the measured one by 4 percentage points in the median, but by 19 to 28 in copper, TiN and AuAl₂, and in an earlier test by 38 in VN."}, "notes": ["The spectrum is that of independent particles, without local fields or spin–orbit coupling. The free electrons' damping isn't calculated, but taken as 0.1 eV. The transitions between bands are smeared by 0.1 eV, and their lifetimes, which would smooth peaks and dips, are left out.", "A reflectance is a flat surface's at normal incidence, and the colour is that of its mirror reflection in daylight. They and ε are means over polarisations. The film is free-standing and has that mean ε, and the sunlight is AM1.5G. The sphere is far smaller than the wavelength, and a value for a range is a mean over photon energy.", "The lowest plasmon is taken as the first energy at which ε₁ rises through zero with an ε₂ under 2, or under 5 if that zero is sharp. The strongest peak of energy loss can lie far higher. Over 8 eV ε₁ often grazes zero, so the plasmon can be many eV wide, and another zero could have counted. Its energy hasn't been tested against measurement.", "The remaining notes are on the crystal's structure and ground state.", "r²SCAN puts grey tin, the reference for Sn, about 0.1 eV per atom too far below white tin, the metal (against the real difference in Mehl et al., arXiv:2010.07168). So a metal's formation energy can be about 0.1 eV too high for each Sn atom, as our fit to measured intermetallics also finds, with a wide scatter. That changes its energy above the hull only where elemental Sn is a competing phase."], "values": {"unscreened_plasma_energy_of_free_electrons_eV": 4.46, "least_unscreened_plasma_energy_over_polarisations_eV": 1.76, "polarisation_of_plasmon_and_onset": "along b", "lowest_plasmon_eV": 10.61, "interband_onset_eV": null, "reflectance_percent": {"450 nm": 64, "550 nm": 61, "633 nm": 60, "650 nm": 59}, "permittivity_at_633_nm": {"ε1": -0.49, "ε2": 28}, "interband_ε2": {"0.5 eV": 46, "0.75 eV": 30, "1 eV": 25, "1.25 eV": 25, "1.5 eV": 25, "2 eV": 27, "3 eV": 14, "5 eV": 4.4}, "plasmonic_quality_−ε1/ε2_at_633_nm": 0.02, "colour_CIELAB": {"L*": 82, "a*": 0, "b*": -2, "C*": 2}, "sunlight_absorbed_by_an_opaque_piece_percent": 38, "daylight_through_a_10_nm_film_percent": 17, "width_of_hyperbolic_range_eV": 0.18, "absorption_of_a_small_sphere_in_water_um2_per_um3": {"400 to 700 nm": 12, "700 to 1350 nm": 4.3}, "mean_interband_ε2_from_800_to_2500_nm": 29}, "structure": {"cell": {"a": 5.099, "b": 5.31, "c": 11.499}, "sites": [["Ba", "2a", 0, 0, 0], ["In", "2a", 0, 0, 0.3689], ["In", "2b", 0, 0.5, 0.2527], ["In", "2b", 0, 0.5, 0.7423], ["Sn", "2a", 0, 0, 0.6169]], "relaxed_in": "r²SCAN", "starting_structure": "a calculated one from the Alexandria database"}, "ground_state": {"method": "r²SCAN", "program": "dft", "energy_above_hull_meV_per_atom": 15, "magnetic_order": "none"}, "notes_on_the_results": {"notes": ["The free electrons' plasma energy is 4.46 eV (4.7 along a, 5.9 along b and 1.8 along c). The plasmon is given for light polarised along b, where the crystal conducts best. With the transitions between bands, the lowest plasmon lies at 10.61 eV, where that polarisation's ε₁ rises through zero and ε₂, with the free electrons' part, is 0.25.", "For light polarised along b, the ε₂ of the transitions between bands is already over 1 at 0.3 eV, the lowest energy that is looked at, so no onset is given. A clear window, in which it stays under 1 just above the plasmon, is looked for only where the plasmon lies under 5 eV.", "At 633 nm, by axis, ε is 0.02 + 24i along a, −5.8 + 23i along b and 4.3 + 36i along c. Depending on the polarisation, it reflects 56% along a, 61% along b and 61% along c, a contrast of 5 points.", "The absorption of a small sphere of it in water has no strong, clear peak between 0.5 and 5 eV, but rises to 108 μm² per μm³ by 5 eV. The sphere's plasmon needs ε₁ near −3.5 and a small ε₂.", "From 0.74 eV to 0.92 eV the crystal is hyperbolic: ε₁ is negative for one polarisation and positive for another, and in both larger in size than ε₂. The loss matters least at 0.77 eV, where ε is −18 + 43i along a, −50 + 42i along b and 19 + 16i along c. Its lower end is set by the positive ε₁, and just beyond it ε is 17 + 17i along c. Its upper end is set by the negative ε₁, and just beyond it ε is −33 + 34i along b."]}, "run_times": {"this_property": ["r²SCAN single point with independent-particle optics (5 atoms, 432 k-points, 81 bands, k·p interpolation between the k-points): 72 s on 4 vCPUs (AMD EPYC)."]}}